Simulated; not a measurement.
{"series": "Wurtzites with 4 Y on cation sites, in a cell of 48 formula units, as a film at +2% strain", "what_changes": "the host", "about": "These values are gathered from the members' own records, and the series may have further members that aren't given here. A pair of members is compared in the methods that have both. The methods disagree on it if two put it in opposite orders, each by more than any stated margin, and it's otherwise too close to tell if one is within that margin. Signs are counted likewise. A percentage is null where the mean size is within the margin. Agreement between methods doesn't show that they're right.", "quantities": [{"quantity": "the wurtzite phase's gap, in eV", "methods_and_checks": ["DFT, from structures that the learned potential PET-MAD proposed. Each semilocal functional has its own relaxations, and any other method is a single point on those of r²SCAN+rVV10. A film is a bulk cell, strained from its own composition's stress-free wurtzite phase. The gap counts a defect's level. The nearest checks against measurements follow. The HSE06 gap, against AlScN, AlBN, AlYN and ZnMgO films: 12% off on 13 values (mark 10%); the changes are 39% off; 7 of 8 go the right way. This missed our marks."], "members": [{"member": "AlN", "r²SCAN+rVV10": 4.04, "r²SCAN": 4.05, "PBEsol": 3.36, "LDA": 3.61, "HSE06": 4.78}, {"member": "GaN", "r²SCAN+rVV10": 2.06, "r²SCAN": 2.05, "PBEsol": 1.62, "LDA": 1.84, "HSE06": 2.91}, {"member": "Al0.75Sc0.25N", "r²SCAN+rVV10": 3.31, "r²SCAN": 3.36, "PBEsol": 2.79, "LDA": 2.73, "HSE06": 4.14}, {"member": "Al0.67Sc0.33N", "r²SCAN+rVV10": 3.1, "r²SCAN": 3.18, "PBEsol": 2.51, "LDA": 2.4, "HSE06": 3.92}], "agreement": {"margin": 0.03, "all methods": {"on_each_member's_sign": {"agree": 4, "disagree": 0}, "on_each_pair's_order": {"agree": 6, "disagree": 0}}, "r²SCAN against r²SCAN+rVV10": {"on_each_member's_sign": {"agree": 4, "disagree": 0}, "on_each_pair's_order": {"agree": 6, "disagree": 0}, "mean_difference": 0.0325, "mean_absolute_difference_as_percent_of_the_mean_size": 1.2, "mean_absolute_difference_in_changes_between_members_as_percent_of_their_mean_size": 5.0}, "PBEsol against r²SCAN+rVV10": {"on_each_member's_sign": {"agree": 4, "disagree": 0}, "on_each_pair's_order": {"agree": 6, "disagree": 0}, "mean_difference": -0.558, "mean_absolute_difference_as_percent_of_the_mean_size": 17.8, "mean_absolute_difference_in_changes_between_members_as_percent_of_their_mean_size": 12.8}, "LDA against r²SCAN+rVV10": {"on_each_member's_sign": {"agree": 4, "disagree": 0}, "on_each_pair's_order": {"agree": 6, "disagree": 0}, "mean_difference": -0.483, "mean_absolute_difference_as_percent_of_the_mean_size": 15.4, "mean_absolute_difference_in_changes_between_members_as_percent_of_their_mean_size": 25.9}, "HSE06 against r²SCAN+rVV10": {"on_each_member's_sign": {"agree": 4, "disagree": 0}, "on_each_pair's_order": {"agree": 6, "disagree": 0}, "mean_difference": 0.81, "mean_absolute_difference_as_percent_of_the_mean_size": 25.9, "mean_absolute_difference_in_changes_between_members_as_percent_of_their_mean_size": 5.5}}}, {"quantity": "the barrier to uniform reversal by the layered hexagonal structure, in meV per formula unit", "methods_and_checks": ["DFT, from structures that the learned potential PET-MAD proposed. Each semilocal functional has its own relaxations, and any other method is a single point on those of r²SCAN+rVV10. A film is a bulk cell, strained from its own composition's stress-free wurtzite phase. A barrier is its top over the starting state, so it leaves out the larger climb from any lower structure on the way. Barriers have no measured values. The nearest checks against measurements follow, for r²SCAN+rVV10. The steepest slope of a uniform reversal's energy against its polarisation, in stress-free cells, against alloy films' coercive fields: 4.0 times as large on 9 values (mark 50%). This missed our marks. In clamped AlScN it's 6 times. Films switch by nuclei and moving walls. That slope's relative changes, against those of coercive fields: the changes are 39% off; 12 of 14 go the right way. This met our marks."], "members": [{"member": "AlN", "r²SCAN+rVV10": 270.4, "r²SCAN": 277.2, "PBEsol": 232.3, "LDA": 234.8, "HSE06": 266.0}, {"member": "GaN", "r²SCAN+rVV10": 416.5, "r²SCAN": 416.7, "PBEsol": 393.3, "LDA": 411.0, "HSE06": 421.5}, {"member": "Al0.75Sc0.25N", "r²SCAN+rVV10": 159.5, "r²SCAN": 169.1, "PBEsol": 120.4, "LDA": 115.8, "HSE06": 156.9}, {"member": "Al0.67Sc0.33N", "r²SCAN+rVV10": 117.7, "r²SCAN": 128.3, "PBEsol": 81.8, "LDA": 75.2, "HSE06": 115.9}], "agreement": {"margin": 2.0, "all methods": {"on_each_member's_sign": {"agree": 4, "disagree": 0}, "on_each_pair's_order": {"agree": 6, "disagree": 0}}, "r²SCAN against r²SCAN+rVV10": {"on_each_member's_sign": {"agree": 4, "disagree": 0}, "on_each_pair's_order": {"agree": 6, "disagree": 0}, "mean_difference": 6.8, "mean_absolute_difference_as_percent_of_the_mean_size": 2.8, "mean_absolute_difference_in_changes_between_members_as_percent_of_their_mean_size": 3.4}, "PBEsol against r²SCAN+rVV10": {"on_each_member's_sign": {"agree": 4, "disagree": 0}, "on_each_pair's_order": {"agree": 6, "disagree": 0}, "mean_difference": -34.1, "mean_absolute_difference_as_percent_of_the_mean_size": 14.1, "mean_absolute_difference_in_changes_between_members_as_percent_of_their_mean_size": 5.0}, "LDA against r²SCAN+rVV10": {"on_each_member's_sign": {"agree": 4, "disagree": 0}, "on_each_pair's_order": {"agree": 6, "disagree": 0}, "mean_difference": -31.8, "mean_absolute_difference_as_percent_of_the_mean_size": 13.2, "mean_absolute_difference_in_changes_between_members_as_percent_of_their_mean_size": 12.1}, "HSE06 against r²SCAN+rVV10": {"on_each_member's_sign": {"agree": 4, "disagree": 0}, "on_each_pair's_order": {"agree": 6, "disagree": 0}, "mean_difference": -0.95, "mean_absolute_difference_as_percent_of_the_mean_size": 1.4, "mean_absolute_difference_in_changes_between_members_as_percent_of_their_mean_size": 2.9}}}, {"quantity": "the barrier on the lowest free path found, in meV per formula unit", "methods_and_checks": ["DFT, from structures that the learned potential PET-MAD proposed. Each semilocal functional has its own relaxations, and any other method is a single point on those of r²SCAN+rVV10. A film is a bulk cell, strained from its own composition's stress-free wurtzite phase. A barrier is its top over the starting state, so it leaves out the larger climb from any lower structure on the way. On a free path the rows of atoms needn't reverse in step, so its barrier depends on the cell's size. The main method is r²SCAN+rVV10. The other methods have only the saddle that is highest in the main one. Barriers have no measured values. The nearest checks against measurements follow, for r²SCAN+rVV10. The steepest slope of a uniform reversal's energy against its polarisation, in stress-free cells, against alloy films' coercive fields: 4.0 times as large on 9 values (mark 50%). This missed our marks. In clamped AlScN it's 6 times. Films switch by nuclei and moving walls. That slope's relative changes, against those of coercive fields: the changes are 39% off; 12 of 14 go the right way. This met our marks."], "members": [{"member": "AlN", "r²SCAN+rVV10": 65.1, "r²SCAN": 62.2, "PBEsol": 63.2, "LDA": 65.7, "HSE06": 62.3}, {"member": "GaN", "r²SCAN+rVV10": 91.5, "r²SCAN": 86.9, "PBEsol": 86.2, "LDA": 91.8, "HSE06": 85.5}, {"member": "Al0.75Sc0.25N", "r²SCAN+rVV10": 53.5, "r²SCAN": 52.3, "PBEsol": 48.4, "LDA": 49.6, "HSE06": 50.6}, {"member": "Al0.67Sc0.33N", "r²SCAN+rVV10": 42.7, "r²SCAN": 43.1, "PBEsol": 36.4, "LDA": 35.7, "HSE06": 41.1}], "agreement": {"margin": 2.0, "all methods": {"on_each_member's_sign": {"agree": 4, "disagree": 0}, "on_each_pair's_order": {"agree": 6, "disagree": 0}}, "r²SCAN against r²SCAN+rVV10": {"on_each_member's_sign": {"agree": 4, "disagree": 0}, "on_each_pair's_order": {"agree": 6, "disagree": 0}, "mean_difference": -2.07, "mean_absolute_difference_as_percent_of_the_mean_size": 3.6, "mean_absolute_difference_in_changes_between_members_as_percent_of_their_mean_size": 10.6}, "PBEsol against r²SCAN+rVV10": {"on_each_member's_sign": {"agree": 4, "disagree": 0}, "on_each_pair's_order": {"agree": 6, "disagree": 0}, "mean_difference": -4.65, "mean_absolute_difference_as_percent_of_the_mean_size": 7.4, "mean_absolute_difference_in_changes_between_members_as_percent_of_their_mean_size": 8.5}, "LDA against r²SCAN+rVV10": {"on_each_member's_sign": {"agree": 4, "disagree": 0}, "on_each_pair's_order": {"agree": 6, "disagree": 0}, "mean_difference": -2.5, "mean_absolute_difference_as_percent_of_the_mean_size": 4.7, "mean_absolute_difference_in_changes_between_members_as_percent_of_their_mean_size": 17.1}, "HSE06 against r²SCAN+rVV10": {"on_each_member's_sign": {"agree": 4, "disagree": 0}, "on_each_pair's_order": {"agree": 6, "disagree": 0}, "mean_difference": -3.32, "mean_absolute_difference_as_percent_of_the_mean_size": 5.3, "mean_absolute_difference_in_changes_between_members_as_percent_of_their_mean_size": 8.4}}}, {"quantity": "the polarisation that reverses by the layered hexagonal structure, in μC/cm²", "methods_and_checks": ["DFT, from structures that the learned potential PET-MAD proposed. Each semilocal functional has its own relaxations, and any other method is a single point on those of r²SCAN+rVV10. A film is a bulk cell, strained from its own composition's stress-free wurtzite phase. The nearest checks against measurements follow, for r²SCAN+rVV10. The polarisation, against the remanent one of AlScN, AlBN, AlYN, AlGdN, GaScN and ZnMgO films: 7% off on 15 values (mark 10%); the changes are 37% off; 6 of 6 go the right way. This met our marks."], "members": [{"member": "AlN", "r²SCAN+rVV10": 116.9, "r²SCAN": 117.0, "PBEsol": 115.2, "LDA": 116.8}, {"member": "GaN", "r²SCAN+rVV10": 119.0, "r²SCAN": 118.7, "PBEsol": 118.8, "LDA": 121.0}, {"member": "Al0.75Sc0.25N", "r²SCAN+rVV10": 95.4, "r²SCAN": 96.4, "PBEsol": 92.2, "LDA": 92.1}, {"member": "Al0.67Sc0.33N", "r²SCAN+rVV10": 86.0, "r²SCAN": 87.8, "PBEsol": 81.3, "LDA": 79.9}], "agreement": {"margin": 0.3, "all methods": {"on_each_member's_sign": {"agree": 4, "disagree": 0}, "on_each_pair's_order": {"agree": 6, "disagree": 0}}, "r²SCAN against r²SCAN+rVV10": {"on_each_member's_sign": {"agree": 4, "disagree": 0}, "on_each_pair's_order": {"agree": 6, "disagree": 0}, "mean_difference": 0.65, "mean_absolute_difference_as_percent_of_the_mean_size": 0.8, "mean_absolute_difference_in_changes_between_members_as_percent_of_their_mean_size": 6.0}, "PBEsol against r²SCAN+rVV10": {"on_each_member's_sign": {"agree": 4, "disagree": 0}, "on_each_pair's_order": {"agree": 6, "disagree": 0}, "mean_difference": -2.45, "mean_absolute_difference_as_percent_of_the_mean_size": 2.3, "mean_absolute_difference_in_changes_between_members_as_percent_of_their_mean_size": 12.4}, "LDA against r²SCAN+rVV10": {"on_each_member's_sign": {"agree": 4, "disagree": 0}, "on_each_pair's_order": {"agree": 6, "disagree": 0}, "mean_difference": -1.88, "mean_absolute_difference_as_percent_of_the_mean_size": 2.8, "mean_absolute_difference_in_changes_between_members_as_percent_of_their_mean_size": 22.8}}}]}